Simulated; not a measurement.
{"formula": "KTlRuF6", "space_group": "I-4m2", "property": "relaxed structure and formation energy", "method": {"name": "r²SCAN", "program": "our DFT code", "known_error": "On oxides and halides in our tests, it missed measured formation enthalpies by 0.07 eV per atom and volumes by 1% on average. Its competing phases and elements may have used any of our builds. Put on one zero, their energies agreed within 0.13 meV per atom in nine of ten, but about one magnetic run in fifty ended in another state."}, "notes": ["A learned potential took the relaxation's first steps, and DFT finished it. No distortion of lower symmetry was looked for, except any that an order of spins or orbitals brings, so the crystal may be unstable against one.", "The values with spin–orbit coupling rest on a further run, with no atom moved and the spins started along c. All the others leave it out. In our tests on six compounds, our DFT code and VASP differed by 0.01 eV per atom on average in the coupling's effect on the formation energy.", "The hull is built from a list of measured and predicted phases of these elements, in the same method. Most of those were relaxed by a learned potential and then loosely by DFT, which in a few left the potential's cell as it was.", "In our tests the cohesive energies of 22 transition metals missed by 0.4 eV per atom on average, and a compound carries its elements' errors in proportion.", "Without spin–orbit coupling, which lowers free atoms of Tl, Pb, Bi and Po, the cohesive energy is too high.", "A label such as F1 counts that element's sites, in the structure's order.", "The formation energy is relative to bcc K, hcp Tl, hcp Ru and F₂ molecules.", "Our list of phases has no other structure of this formula, so none was compared.", "Its gap is called direct or indirect in the zone of the magnetic cell, which is twice as large as the crystal's primitive cell and folds its bands.", "The magnetic orders were compared without spin–orbit coupling, which is strong on Ru, and can change which is lowest.", "r²SCAN can choose the wrong magnetic order, or give one to a crystal that really has none."], "caution": "Some of these results are doubtful; see the notes after them.", "structure": {"cell": {"a": 6.125, "c": 8.001}, "sites": [["K", "2a", 0, 0, 0], ["Tl", "2b", 0, 0, 0.5], ["Ru", "2c", 0, 0.5, 0.25], ["F", "4f", 0, 0.5, 0.0146], ["F", "8h", 0.2249, 0.7249, 0.25]], "relaxed_in": "r²SCAN", "before_relaxation": {"source": "a calculated one, made by putting other elements into a structure from the Materials Project or the Crystallography Open Database and relaxing it with the learned potential PET-OMat", "space_group": "F-43m", "cell": {"a": 8.619}, "sites": [["K", "4a", 0, 0, 0], ["Tl", "4b", 0.5, 0.5, 0.5], ["Ru", "4c", 0.25, 0.25, 0.25], ["F", "24g", 0.0243, 0.25, 0.25]]}}, "values": {"formation_energy_eV_per_atom": -2.31, "energy_above_hull_meV_per_atom": 23, "cohesive_energy_eV_per_atom": 3.92, "band_gap_eV": 0.73, "gap_is_direct": false, "least_direct_gap_eV": 0.76, "density_g_per_cm3": 5.07, "volume_Å3_per_atom": 16.67, "magnetic_order": "antiferromagnetic", "kind_of_order_is_decided_in_this_method": true, "net_moment_μB_per_formula_unit": 0.0, "formation_energy_with_spin_orbit_eV_per_atom": -2.288, "band_gap_with_spin_orbit_eV": 0.65, "dimensions_of_bonding": 3, "is_polar": false, "nearest_neighbours_Å": {"Ru–F": 1.88, "K–F": 2.96, "Tl–F": 2.96}, "neighbours": {"K": "12 F (8 at 2.96 and 4 at 3.06 Å) [KF₁₂ cuboctahedron]", "Tl": "12 F (8 at 2.96 and 4 at 3.06 Å) [TlF₁₂ cuboctahedron]", "Ru": "6 F (2 at 1.88 and 4 at 1.95 Å) [RuF₆ octahedron]", "F1": "1 Ru at 1.88 Å, 2 K at 3.06 Å and 2 Tl at 3.06 Å", "F2": "1 Ru at 1.95 Å, 2 Tl at 2.96 Å and 2 K at 2.96 Å"}, "shortest_distances_of_other_pairs_Å": {"K–Ru": 3.66, "Tl–Ru": 3.66}, "lowest_mixture_of_other_formulas": [{"formula": "K2RuF6", "space_group": "P-3m1", "share_of_atoms": 0.5, "formation_energy_eV_per_atom": -2.597, "structure_is_by_analogy": true}, {"formula": "Tl2RuF6", "space_group": "P-3m1", "share_of_atoms": 0.5, "formation_energy_eV_per_atom": -2.069, "structure_is_from": "OQMD"}], "energy_above_that_mixture_meV_per_atom": 23}, "notes_on_the_results": {"notes": ["The crystal's relaxation began in space group F-43m with 9 atoms in the primitive cell, and didn't keep that symmetry.", "Through its 12 F, Tl shares faces with 4 Ru, and corners with 12 Tl. Through its 6 F, Ru shares faces with 4 Tl. That count leaves out K.", "Without a U, the gap in r²SCAN of a compound with moments on an open d shell can be several times too narrow."]}, "run_times": {"relaxation_and_ground_state": ["Our DFT code, r²SCAN single point, 7 runs (spin-polarised): from 11 s (9 atoms, 256 k-points, light settings) to 32 s (18 atoms, 64 k-points, light settings) on 4 vCPUs (Intel Xeon), summing to 2.1 min.", "Our DFT code, r²SCAN relaxation, 2 runs (9 atoms, spin-polarised): 28 s (9×9×9 k-mesh, 2 steps) and 45 s (7×7×7 k-mesh, 6 steps) on 16 vCPUs (Intel Xeon).", "Our DFT code, r²SCAN single point, 6 runs: from 5 s (9 atoms, 5×5×5 k-mesh, light settings) to 29 s (9 atoms, 7×7×7 k-mesh, spin-polarised) on 4 vCPUs (Intel Xeon), summing to 1.8 min.", "Our DFT code, r²SCAN single point (36 atoms, 64 k-points, spin-polarised, light settings): 57 s on 16 vCPUs (Intel Xeon).", "Our DFT code, r²SCAN relaxation, 5 runs (spin-polarised): from 15 s (18 atoms, 150 k-points, 2 steps) to 11 min (36 atoms, 36 k-points, 20 steps) on 16 vCPUs (Intel Xeon), summing to 13 min.", "Our DFT code, r²SCAN relaxation (9 atoms, 5×5×5 k-mesh, spin-polarised, 8 steps): 30 s on 4 vCPUs (Intel Xeon).", "Our DFT code, r²SCAN single point with band energies, 2 runs (18 atoms, 150 k-points, spin-polarised): 21 s (bands at 21 k-points) and 44 s (bands at 68 k-points) on 16 vCPUs (Intel Xeon).", "Our DFT code, r²SCAN single point with band energies (18 atoms, 36 k-points, bands at 12 k-points, spin-polarised): 26 s on 4 vCPUs (Intel Xeon).", "Our DFT code, r²SCAN+SOC single point with band energies (18 atoms, 36 k-points, bands at 12 k-points): 23 s on 16 vCPUs (Intel Xeon).", "Together these used 4.9 vCPU-hours."]}}